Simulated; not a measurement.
{"formula": "Ca5Sn2As6", "space_group": "Pbam", "property": "a calculation that gave no result", "of": {"calculation": "a search for hops corrected by DFT", "settings": {"ion": "As", "by": "interstitial", "charge": 0, "directions": 1}}, "method": {"name": "a search for hops corrected by DFT, for the crystal as relaxed in r²SCAN+rVV10", "program": "UPET 0.3.1, and the DFT code"}, "caution": "The crystal's structure or ground state is in some doubt; see the notes after the results.", "structure": {"cell": {"a": 11.806, "b": 13.577, "c": 4.124}, "sites": [["Ca", "2a", 0, 0, 0], ["Ca", "4g", 0.1234, 0.2396, 0], ["Ca", "4g", 0.128, 0.5656, 0], ["Sn", "4h", 0.2141, 0.8927, 0.5], ["As", "4g", 0.1259, 0.7982, 0], ["As", "4h", 0.0674, 0.3877, 0.5], ["As", "4h", 0.1693, 0.0808, 0.5]], "relaxed_in": "r²SCAN+rVV10", "starting_structure": "a calculated one from the Materials Project"}, "ground_state": {"method": "r²SCAN+rVV10", "program": "dft", "energy_above_hull_meV_per_atom": 0, "magnetic_order": "none"}, "notes_on_the_results": {"notes": ["No barrier is given for interstitial As in a neutral cell, since DFT didn't settle the saddle in 10 steps from the learned potential's structure. The search ran in the learned potential PET-MAD, in a supercell of 78 atoms that repeats every 11.8 Å, with the crystal's lattice held. The supercell is neutral, but its interstitial may pass charge to the crystal's bands, and a real one may be charged. As the potential relaxes it in this supercell, without DFT, the interstitial can rest in several forms. Form A is at (0.47, 0.20, 0.50), with 1 As at 2.35 Å, 2 more As at 2.86 Å and 4 Ca at 2.89 to 2.93 Å. Form B, which is 0.29 eV higher, is at (0.28, 0.16, 0.50), with 1 As at 2.35 Å and 4 Ca at 2.82 to 2.89 Å. Form C, which is 0.44 eV higher, is at (0.00, 0.50, 0.29), with 2 As at 2.35 Å and 2 Ca at 2.73 Å. Form D, which is 0.48 eV higher, is at (0.33, 0.09, 0.50), with 2 As at 2.48 to 2.58 Å and 2 Ca at 2.72 Å. Form E, which is 0.49 eV higher, is a pair of As atoms 2.36 Å apart that share one As3 site. Form F, which is 0.50 eV higher, is at (0.44, 0.02, 0.50), with 2 As at 2.39 to 2.45 Å and 4 Ca at 2.81 to 3.18 Å. Form G, which is 0.72 eV higher, is at (0.05, 0.43, 0.00), with 2 As at 2.41 Å and 3 Ca at 2.66 to 3.04 Å. In r²SCAN+rVV10, form A is the lowest, and form G is 0.81 eV higher. Energies are counted from the interstitial's lowest form, and the potential's values, in the same supercell, are in brackets. Those values, all of the potential's other figures below and the lengths of the hops come from structures that the potential relaxed and DFT didn't. The interstitial's hops calculated in r²SCAN+rVV10 are one from form B to form G, of 4.00 Å, with its saddle at 0.76 eV (1.23); one from form B to form E, in which 2 atoms move together, by 1.42 and 1.17 Å, at 0.83 eV (0.77); one from form A to form G, in which 2 atoms move together, by 3.47 and 1.62 Å, at 0.96 eV (0.97); one from form C to form G, of 1.61 Å, at 0.96 eV (0.95); one from form D to form G, of 3.30 Å, at 0.96 eV (0.95); one from form D to form G, in which 2 atoms move together, by 2.81 and 2.16 Å, at 0.99 eV (1.13); one from form C to form D, of 4.04 Å, at 0.99 eV (1.13); one from form A to form G, in which 2 atoms move together, by 2.16 and 1.62 Å, at 0.99 eV (1.13); one from form B to form G, in which 2 atoms move together, by 3.50 and 2.16 Å, at 1.00 eV (1.13); one from form A to form A, in which 2 atoms move together, by 2.73 and 2.73 Å, at 1.04 eV (1.11); one from form E to form F, in which 3 atoms move, but not in step, by 3.61, 1.82 and 0.97 Å, at 1.36 eV (1.22). DFT's steps broke off before they had settled the saddle at 0.76 eV, so that energy is only the last step's, and is no result. The potential's own energies, on structures that it relaxed and DFT didn't, give 0.95 eV in this supercell. Taken as they stand, DFT's give a path along c at 0.81 eV. That figure comes from a run that broke down, so it is no result. For such a defect a potential can be much farther from DFT than for a simple ion in a salt. In the supercell the potential has 0.95 eV for the saddle that limits its own easiest path, and on the same structures, with no atom moved, a second potential, PET-OMat, has 0.99 eV.", "The remaining notes are on the crystal's structure and ground state.", "At its size, the gap in r²SCAN+rVV10 is typically 20 to 40% too narrow, by our tests, and can be under half the real one."]}, "run_times": {"this_calculation": ["The learned potential PET-MAD, relaxations and nudged elastic bands for an interstitial's hops, then single points of the smaller cell in PET-OMat (79 atoms, at least 32 paths, minima and saddles relaxed again with 313 atoms): 2.3 h on 16 vCPUs (AMD EPYC).", "The learned potential PET-MAD, finite-difference Hessian to precondition DFT's steps, 13 runs (79 atoms): 40 to 88 s each on 4 vCPUs, summing to 14 min.", "r²SCAN+rVV10 single point, 53 runs (79 atoms, 2 k-points, spin-polarised): 20 s to 1.7 min each on 16 vCPUs, summing to 42 min.", "Together these used 49 vCPU-hours."]}}